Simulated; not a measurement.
{"series": "Capture at the (0/-1) level of S on a group-IV site, in several hosts", "what_changes": "the host", "about": "These values are gathered from the members' own records, and the series may have further members that aren't given here. A pair of members is compared in the methods that have both. The methods disagree on it if two put it in opposite orders, each by more than any stated margin, and it's otherwise too close to tell if one is within that margin. Signs are counted likewise. A percentage is null where the mean size is within the margin. Agreement between methods doesn't show that they're right.", "quantities": [{"quantity": "the level above the valence band, in eV", "methods_and_checks": ["DFT, in supercells of 120 to 224 sites, with the screened hybrid HSE06, r²SCAN with 1/ε∞ of exact exchange (DD-r²SCAN), the middle-range hybrid HISS and plain r²SCAN. Each has its own band edges and its own curves, along the line between the two charges' minima. A small v is a vacancy. HSE06's levels passed their lab check, missing 55 measured ones, mostly in Si, Ge and GaN, by 0.13 eV on average (10% of the gap), while HISS's and r²SCAN's failed it. HSE06's differences within a host missed by 0.14 eV, nearly their own mean size, its only three in oxides were about 0.4 eV too shallow, and no gate oxide or silicon nitride was checked."], "members": [{"member": "S_Si in 4H-SiC", "note": "It lies on the quasi-cubic site of Si. Its own record has further notes.", "HSE06": 2.88, "DD-r²SCAN": 2.96, "HISS": 3.31, "r²SCAN": 2.36}, {"member": "S_C in diamond", "note": "Its own record has further notes. It's outside the gap in r²SCAN.", "HSE06": 5.21, "DD-r²SCAN": 5.3, "HISS": 5.83, "r²SCAN": 4.43}], "agreement": {"margin": 0.03, "all methods": {"on_each_member's_sign": {"agree": 2, "disagree": 0}, "on_each_pair's_order": {"agree": 1, "disagree": 0}}, "DD-r²SCAN against HSE06": {"on_each_member's_sign": {"agree": 2, "disagree": 0}, "on_each_pair's_order": {"agree": 1, "disagree": 0}, "mean_difference": 0.085, "mean_absolute_difference_as_percent_of_the_mean_size": 2.1, "mean_absolute_difference_in_changes_between_members_as_percent_of_their_mean_size": 0.4}, "HISS against HSE06": {"on_each_member's_sign": {"agree": 2, "disagree": 0}, "on_each_pair's_order": {"agree": 1, "disagree": 0}, "mean_difference": 0.525, "mean_absolute_difference_as_percent_of_the_mean_size": 13.0, "mean_absolute_difference_in_changes_between_members_as_percent_of_their_mean_size": 8.2}, "r²SCAN against HSE06": {"on_each_member's_sign": {"agree": 2, "disagree": 0}, "on_each_pair's_order": {"agree": 1, "disagree": 0}, "mean_difference": -0.65, "mean_absolute_difference_as_percent_of_the_mean_size": 16.1, "mean_absolute_difference_in_changes_between_members_as_percent_of_their_mean_size": 11.2}}}, {"quantity": "the mean of the two charges' relaxation energies, in eV", "methods_and_checks": ["DFT, in supercells of 120 to 224 sites, with the screened hybrid HSE06, r²SCAN with 1/ε∞ of exact exchange (DD-r²SCAN), the middle-range hybrid HISS and plain r²SCAN. Each has its own band edges and its own curves, along the line between the two charges' minima. A small v is a vacancy. These missed their lab check: 20 in HSE06, mostly in GaN, were too large by 0.17 eV on average (53% of their mean), as an offset and not a factor, though changes within a host were good to 28%."], "members": [{"member": "S_Si in 4H-SiC", "note": "It lies on the quasi-cubic site of Si. Its own record has further notes. HSE06's and r²SCAN's rest on an extended curve.", "HSE06": 0.49, "DD-r²SCAN": 0.52, "HISS": 0.56, "r²SCAN": 0.45}, {"member": "S_C in diamond", "note": "Its own record has further notes.", "HSE06": 0.21, "DD-r²SCAN": 0.23, "HISS": 0.3, "r²SCAN": 0.17}], "agreement": {"margin": 0.03, "all methods": {"on_each_member's_sign": {"agree": 2, "disagree": 0}, "on_each_pair's_order": {"agree": 1, "disagree": 0}}, "DD-r²SCAN against HSE06": {"on_each_member's_sign": {"agree": 2, "disagree": 0}, "on_each_pair's_order": {"agree": 1, "disagree": 0}, "mean_difference": 0.025, "mean_absolute_difference_as_percent_of_the_mean_size": 7.1, "mean_absolute_difference_in_changes_between_members_as_percent_of_their_mean_size": 3.6}, "HISS against HSE06": {"on_each_member's_sign": {"agree": 2, "disagree": 0}, "on_each_pair's_order": {"agree": 1, "disagree": 0}, "mean_difference": 0.08, "mean_absolute_difference_as_percent_of_the_mean_size": 22.9, "mean_absolute_difference_in_changes_between_members_as_percent_of_their_mean_size": 7.1}, "r²SCAN against HSE06": {"on_each_member's_sign": {"agree": 2, "disagree": 0}, "on_each_pair's_order": {"agree": 1, "disagree": 0}, "mean_difference": -0.04, "mean_absolute_difference_as_percent_of_the_mean_size": 11.4, "mean_absolute_difference_in_changes_between_members_as_percent_of_their_mean_size": 0.0}}}, {"quantity": "the classical barrier to capturing an electron, in eV, where the level is in the gap and the curves give one under 2.5", "methods_and_checks": ["DFT, in supercells of 120 to 224 sites, with the screened hybrid HSE06, r²SCAN with 1/ε∞ of exact exchange (DD-r²SCAN), the middle-range hybrid HISS and plain r²SCAN. Each has its own band edges and its own curves, along the line between the two charges' minima. A small v is a vacancy. These missed their lab check: half of 16 in HSE06 were 0.12 to 2.3 eV where the measured activation energy is under 0.09, so a high one doesn't show that the real capture is slow."], "members": [{"member": "S_Si in 4H-SiC", "note": "It lies on the quasi-cubic site of Si. Its own record has further notes. HSE06's, DD-r²SCAN's and r²SCAN's rest on an extended curve.", "HSE06": 0.02, "DD-r²SCAN": 0.0, "HISS": 0.01, "r²SCAN": 0.02}, {"member": "S_C in diamond", "note": "Its own record has further notes. DD-r²SCAN's rests on an extended curve.", "HSE06": 0.02, "DD-r²SCAN": 0.01, "HISS": 0.01}], "agreement": {"margin": 0.03, "all methods": {"on_each_member's_sign": {"agree": 0, "disagree": 0, "too_close_to_tell": 2}, "on_each_pair's_order": {"agree": 0, "disagree": 0, "too_close_to_tell": 1}}, "DD-r²SCAN against HSE06": {"on_each_member's_sign": {"agree": 0, "disagree": 0, "too_close_to_tell": 2}, "on_each_pair's_order": {"agree": 0, "disagree": 0, "too_close_to_tell": 1}, "mean_difference": -0.015, "mean_absolute_difference_as_percent_of_the_mean_size": null, "mean_absolute_difference_in_changes_between_members_as_percent_of_their_mean_size": null}, "HISS against HSE06": {"on_each_member's_sign": {"agree": 0, "disagree": 0, "too_close_to_tell": 2}, "on_each_pair's_order": {"agree": 0, "disagree": 0, "too_close_to_tell": 1}, "mean_difference": -0.01, "mean_absolute_difference_as_percent_of_the_mean_size": null, "mean_absolute_difference_in_changes_between_members_as_percent_of_their_mean_size": null}}}]}